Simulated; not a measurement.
{"material": "amorphous Sr₀.₆Ta₀.₄O₁.₆ on 4H-SiC", "family": "amorphous insulators on GaN and silicon carbide", "design": {"channel": "4H-SiC", "host": "Sr", "guest": "Ta", "share": 0.4, "nitrogen": 0}, "what": "one cell of amorphous Sr₀.₆Ta₀.₄O₁.₆", "formula": "Sr24Ta16O64", "method": "Quenched from the melt with the learned potential PET-MAD, which also gave the vibrations, and relaxed with its cell in r²SCAN (our DFT code). The gap with vibrations is from one snapshot, so its difference from the gap at rest is noisy. A gap is at Γ. It passes over one filled level for every 20 anions, and up to as many empty ones that are spread over fewer than ten atoms. The optical permittivity is from r²SCAN in VASP.", "check_against_measurements": {"summary": "Barriers for holes were compared with 18 photoemission values from three groups, mostly of simple oxides on GaN. A change of insulator within one group's values was 0.63 eV off, against 1.03 eV for predicting no change, but among the metal oxides alone it was hardly better than predicting no change. Barriers for electrons failed the same check (1.6 eV off, no better than no change), and oxynitrides, the interface's own dipole and the other properties are unchecked.", "properties": {"barrier for holes": {"bar": "missed, with an error in a change of 0.63 eV, where 0.5 was allowed and predicting no change gives 1.03", "least_change_taken_as_resolved": "0.65 eV"}}, "failed": {"barrier for electrons": "an error in a change of 1.63 eV, against a bar of 0.50 and 1.60 for predicting no change"}}, "known_limit": "Against 12 measured cases on GaN and SiC, ten of this method's conduction edges were within about 0.8 eV, as often high as low. MgO's was about 3 eV too low, and that of an oxide of Al and Ti 1.5 eV too high. So a change in the barrier for electrons between insulators was no better than predicting none.", "caveats": ["By our own rule, a cell is partly crystallised if its cations' strongest Bragg peak is over half a perfect crystal's. Glassy ones have 0.15 to 0.4 of it, and some lie between.", "The hybrid's gaps of these glasses can miss those of real films by about 2 eV either way. Silica's is 9.9 eV against a measured 8.9 (Afanas'ev and Stesmans, 2000), and MgO's barriers on GaN are 2.3 eV for holes and 0.1 for electrons, against a measured 1.2 and 2.8 (Supardan and colleagues, 2019)."], "quench_ps": 13.8, "partly_crystallised": false, "density_g_cm3": 5.658, "optical_permittivity_zz": 3.269, "gap_ev": {"r2scan": 3.931, "hse06": 4.954, "dielectric_dependent_pbe0": 6.196, "dielectric_dependent_pbe0_with_vibrations": 5.918}, "cations": {"Sr": {"anions_around": 6.167, "median_bond_angstrom": 2.538}, "Ta": {"anions_around": 5.312, "median_bond_angstrom": 1.949}}, "largest_force_left_ev_angstrom": 0.047, "structure_from_learned_potential": {"lattice_angstrom": [[12.114, 0.0, 0.0], [0.0, 12.114, 0.0], [0.0, 0.0, 12.114]], "sites_fractional": [["O", 0.2245, 0.2202, 0.7164], ["O", 0.6968, 0.3942, 0.7315], ["Sr", 0.7107, 0.9393, 0.3433], ["O", 0.0621, 0.9489, 0.1369], ["Sr", 0.081, 0.5555, 0.1534], ["Ta", 0.2568, 0.2072, 0.868], ["O", 0.0188, 0.2475, 0.2299], ["O", 0.786, 0.6466, 0.0956], ["Ta", 0.0334, 0.3485, 0.3599], ["O", 0.7314, 0.9685, 0.1558], ["O", 0.1089, 0.8323, 0.4134], ["Ta", 0.637, 0.7731, 0.765], ["Sr", 0.2898, 0.2559, 0.4092], ["O", 0.6327, 0.5216, 0.2161], ["O", 0.1005, 0.9913, 0.6077], ["Sr", 0.8579, 0.3218, 0.1455], ["Sr", 0.4569, 0.8104, 0.4883], ["O", 0.6923, 0.7514, 0.4014], ["Ta", 0.433, 0.6832, 0.8796], ["O", 0.1739, 0.3962, 0.3086], ["Sr", 0.7765, 0.5569, 0.8403], ["Ta", 0.5856, 0.3163, 0.6452], ["Sr", 0.3979, 0.7319, 0.1637], ["Sr", 0.0305, 0.1849, 0.6406], ["O", 0.8444, 0.6149, 0.5019], ["Ta", 0.9939, 0.8148, 0.1076], ["O", 0.4987, 0.9689, 0.3554], ["O", 0.4668, 0.3838, 0.7185], ["Ta", 0.4862, 0.0938, 0.4757], ["O", 0.0802, 0.8943, 0.8829], ["O", 0.6083, 0.197, 0.9626], ["Ta", 0.0322, 0.4306, 0.8743], ["O", 0.4872, 0.8216, 0.8117], ["Sr", 0.2358, 0.9421, 0.0079], ["O", 0.5078, 0.0792, 0.1264], ["O", 0.4703, 0.2333, 0.5492], ["Ta", 0.3191, 0.5485, 0.3582], ["Sr", 0.3028, 0.0289, 0.6628], ["O", 0.0279, 0.3974, 0.0263], ["O", 0.4647, 0.179, 0.3314], ["O", 0.3344, 0.3049, 0.9559], ["Sr", 0.8046, 0.6125, 0.296], ["Sr", 0.1874, 0.2811, 0.1269], ["O", 0.9856, 0.575, 0.8618], ["Sr", 0.293, 0.4629, 0.6695], ["O", 0.0188, 0.4178, 0.5042], ["O", 0.2883, 0.8407, 0.5927], ["Sr", 0.9716, 0.0496, 0.9566], ["O", 0.9658, 0.4862, 0.2905], ["O", 0.8703, 0.8578, 0.0176], ["O", 0.6394, 0.9663, 0.9771], ["O", 0.8147, 0.157, 0.0269], ["Ta", 0.4092, 0.049, 0.2376], ["Sr", 0.535, 0.0369, 0.8313], ["O", 0.6925, 0.9157, 0.7664], ["O", 0.4189, 0.6633, 0.3618], ["O", 0.8948, 0.0767, 0.769], ["O", 0.2727, 0.1311, 0.2299], ["O", 0.3325, 0.068, 0.4726], ["Ta", 0.796, 0.1916, 0.4188], ["O", 0.6884, 0.2117, 0.2046], ["O", 0.4889, 0.5992, 0.01], ["O", 0.8725, 0.0739, 0.3652], ["Sr", 0.0769, 0.0501, 0.3218], ["Sr", 0.5765, 0.3464, 0.3223], ["O", 0.8418, 0.3254, 0.3561], ["O", 0.3362, 0.0745, 0.8632], ["O", 0.1396, 0.1663, 0.9575], ["O", 0.0957, 0.7216, 0.0456], ["O", 0.2592, 0.5906, 0.2216], ["Sr", 0.9263, 0.8748, 0.7497], ["O", 0.2386, 0.56, 0.4903], ["Sr", 0.5159, 0.3849, 0.9159], ["Sr", 0.8364, 0.4219, 0.5769], ["O", 0.6039, 0.7612, 0.1242], ["Sr", 0.1466, 0.711, 0.8468], ["O", 0.3329, 0.7664, 0.9672], ["Sr", 0.7417, 0.0404, 0.6292], ["O", 0.6247, 0.1828, 0.7144], ["O", 0.9357, 0.3504, 0.7848], ["O", 0.4006, 0.4195, 0.3625], ["Ta", 0.644, 0.5902, 0.082], ["O", 0.0887, 0.2171, 0.4402], ["O", 0.9585, 0.7385, 0.2334], ["Ta", 0.7569, 0.7381, 0.5421], ["O", 0.8458, 0.2086, 0.5607], ["O", 0.6576, 0.3537, 0.5089], ["O", 0.1731, 0.4208, 0.8226], ["O", 0.3431, 0.9193, 0.1839], ["Ta", 0.139, 0.8504, 0.5598], ["O", 0.6982, 0.7483, 0.9182], ["O", 0.6588, 0.1155, 0.4456], ["Sr", 0.7788, 0.231, 0.8382], ["O", 0.569, 0.6252, 0.8046], ["O", 0.6071, 0.7555, 0.606], ["Sr", 0.0444, 0.6153, 0.4591], ["O", 0.3284, 0.6153, 0.7942], ["O", 0.8282, 0.8722, 0.5451], ["O", 0.7814, 0.7075, 0.709], ["Ta", 0.6708, 0.1167, 0.0827], ["O", 0.6836, 0.4679, 0.9937], ["O", 0.0627, 0.7437, 0.6417], ["Ta", 0.7082, 0.8491, 0.0452], ["O", 0.5113, 0.9999, 0.5985]]}, "structure_after_r2scan": {"lattice_angstrom": [[12.332, -0.04, 0.038], [-0.04, 11.895, 0.113], [0.038, 0.113, 12.049]], "sites_fractional": [["O", 0.2216, 0.2303, 0.7026], ["O", 0.6985, 0.3808, 0.7184], ["Sr", 0.7158, 0.9239, 0.337], ["O", 0.0688, 0.9644, 0.1334], ["Sr", 0.0973, 0.5945, 0.1878], ["Ta", 0.2483, 0.2176, 0.8591], ["O", 0.0216, 0.2646, 0.2378], ["O", 0.7473, 0.6975, 0.1065], ["Ta", 0.0541, 0.3538, 0.3651], ["O", 0.7038, 0.9458, 0.149], ["O", 0.1174, 0.7814, 0.4363], ["Ta", 0.639, 0.7562, 0.7557], ["Sr", 0.3091, 0.2578, 0.4128], ["O", 0.6157, 0.5458, 0.2162], ["O", 0.0982, 0.0047, 0.5612], ["Sr", 0.8621, 0.3185, 0.1304], ["Sr", 0.4386, 0.8083, 0.5201], ["O", 0.6942, 0.7329, 0.3875], ["Ta", 0.4386, 0.6856, 0.9029], ["O", 0.1911, 0.407, 0.3196], ["Sr", 0.7825, 0.5362, 0.8335], ["Ta", 0.5771, 0.3047, 0.6428], ["Sr", 0.4107, 0.7408, 0.1856], ["Sr", 0.0289, 0.1954, 0.6167], ["O", 0.8477, 0.6087, 0.4908], ["Ta", 0.0107, 0.8337, 0.0748], ["O", 0.5131, 0.9567, 0.3576], ["O", 0.4671, 0.3778, 0.7205], ["Ta", 0.5047, 0.0826, 0.4693], ["O", 0.0596, 0.8912, 0.9123], ["O", 0.604, 0.2114, 0.9798], ["Ta", 0.0329, 0.4413, 0.9086], ["O", 0.4909, 0.8047, 0.7979], ["Sr", 0.2462, 0.9633, 0.0228], ["O", 0.5047, 0.0691, 0.136], ["O", 0.4576, 0.21, 0.5601], ["Ta", 0.3239, 0.5489, 0.3754], ["Sr", 0.2979, 0.056, 0.6333], ["O", 0.0594, 0.4381, 0.0597], ["O", 0.4808, 0.1827, 0.3346], ["O", 0.3354, 0.3106, 0.9417], ["Sr", 0.8173, 0.6162, 0.282], ["Sr", 0.2035, 0.3015, 0.1251], ["O", 0.0008, 0.5839, 0.8583], ["Sr", 0.2907, 0.4535, 0.6917], ["O", 0.0108, 0.3908, 0.5197], ["O", 0.268, 0.8482, 0.6259], ["Sr", 0.971, 0.0717, 0.9515], ["O", 0.9834, 0.4964, 0.321], ["O", 0.8695, 0.8772, 0.0083], ["O", 0.6551, 0.9838, 0.9555], ["O", 0.8067, 0.1489, 0.0343], ["Ta", 0.404, 0.0484, 0.254], ["Sr", 0.5242, 0.0152, 0.8103], ["O", 0.6828, 0.9052, 0.7375], ["O", 0.4176, 0.6691, 0.3864], ["O", 0.8977, 0.0855, 0.7644], ["O", 0.2826, 0.1454, 0.2251], ["O", 0.3472, 0.0503, 0.432], ["Ta", 0.7849, 0.1847, 0.374], ["O", 0.6928, 0.1821, 0.2218], ["O", 0.4722, 0.5734, 0.0263], ["O", 0.8752, 0.076, 0.3247], ["Sr", 0.08, 0.0578, 0.319], ["Sr", 0.5818, 0.3581, 0.3063], ["O", 0.7996, 0.3394, 0.3295], ["O", 0.3253, 0.0811, 0.8479], ["O", 0.1443, 0.1719, 0.9645], ["O", 0.1242, 0.7337, 0.0471], ["O", 0.2792, 0.5986, 0.2344], ["Sr", 0.8984, 0.8518, 0.7862], ["O", 0.2428, 0.5438, 0.5113], ["Sr", 0.5157, 0.3912, 0.9166], ["Sr", 0.8123, 0.4101, 0.5334], ["O", 0.5686, 0.7609, 0.0356], ["Sr", 0.1642, 0.7289, 0.8507], ["O", 0.3442, 0.7839, 0.9732], ["Sr", 0.7654, 0.0435, 0.6209], ["O", 0.6245, 0.1674, 0.7082], ["O", 0.9039, 0.3614, 0.8951], ["O", 0.4127, 0.4258, 0.3695], ["Ta", 0.6272, 0.598, 0.0744], ["O", 0.1159, 0.2179, 0.4353], ["O", 0.9559, 0.7446, 0.1927], ["Ta", 0.7529, 0.726, 0.5306], ["O", 0.8481, 0.2059, 0.5149], ["O", 0.6291, 0.3492, 0.5021], ["O", 0.1508, 0.3836, 0.8327], ["O", 0.3324, 0.9207, 0.2021], ["Ta", 0.1282, 0.8513, 0.5693], ["O", 0.739, 0.7602, 0.8869], ["O", 0.6661, 0.0978, 0.446], ["Sr", 0.7635, 0.2203, 0.8439], ["O", 0.5841, 0.6175, 0.8417], ["O", 0.6042, 0.7289, 0.5988], ["Sr", 0.044, 0.5966, 0.5069], ["O", 0.337, 0.6078, 0.8215], ["O", 0.8173, 0.866, 0.5279], ["O", 0.7772, 0.6843, 0.694], ["Ta", 0.6604, 0.1057, 0.0825], ["O", 0.6946, 0.4755, 0.0075], ["O", 0.0473, 0.7631, 0.67], ["Ta", 0.7118, 0.8468, 0.0241], ["O", 0.4934, 0.9891, 0.598]]}, "run_times": ["r²SCAN and HSE06 on the channel's crystal in our DFT code (8 atoms): 8 s on 16 vCPUs (Intel Xeon).", "melt, quench and vibrations of the glass with PET-MAD, 6 runs (104 atoms): 2,223 to 2,954 s each on 4 vCPUs (AMD EPYC).", "r²SCAN relaxation of the glass in our DFT code, 6 runs (104 atoms): 167 to 684 s each on 16 vCPUs (AMD EPYC).", "levels of the glass in our DFT code, once with HSE06 and twice with dielectric-dependent PBE0, 6 runs (104 atoms): 292 to 450 s each on 16 vCPUs (AMD EPYC).", "melt and quench of the insulator on the channel with PET-MAD, 10 runs (271 atoms): 1,277 to 4,691 s each on 16 vCPUs (AMD EPYC).", "r²SCAN relaxation of the stack in our DFT code, 10 runs (367 atoms): 240 to 507 s each on 16 vCPUs (AMD EPYC)."]}